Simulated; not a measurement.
{"formula": "Y5GaSe4", "space_group": "I4/m", "property": "orbital make-up of the electronic states", "method": {"name": "r²SCAN, with Löwdin's projections of the states", "program": "our DFT code", "known_error": "In our tests on 61 crystals, our DFT code and VASP agreed within 0.05 eV on a centre and 1 point on a share nine times in ten, but another choice of orbitals often changes a share by 10 to 60% of itself, and typically moves a centre by 0.1 eV, or by 0.3 for an early metal's d and 0.7 for a metal's p."}, "notes": ["Our DFT code projects the states on free atoms' orbitals, made orthogonal by Löwdin's method, and our own script averages over energy, so counts and shares are approximate.", "A shell's centre is the mean energy of the middle 80% of its filled states, over all its element's atoms, and its marks are the means around their 10% and 90% points. Its count includes its share of the bonds, so a formally empty shell has one too.", "Energies are from the Fermi level, and states are counted down to −17 eV. A shell may have gaps between its marks, so its centre is a mean and needn't be a level. Weight in a distant band can pull a mark far out, and the centre too.", "Densities of states are of both spins, and are converged to about 5%, except beside narrow peaks and in dips. Those at the Fermi level are averaged over about 0.1 eV, so beside a steep edge they take in its tail.", "The rest of the states lies in shells that aren't named, such as most elements' outer s, or in no orbital, as between the atoms. Most metals' empty p shells aren't projected on, so their neighbours' counts and shares take in part of that weight.", "The d shell of Y is wide enough to take in part of the neighbours' states, so its weight in the filled states and at the Fermi level can be too high.", "These states are calculated without spin–orbit coupling, which would split Se 4p."], "structure": {"cell": {"a": 9.196, "c": 5.784}, "sites": [["Y", "2a", 0, 0, 0], ["Y", "8h", 0.2087, 0.4029, 0], ["Ga", "2b", 0, 0, 0.5], ["Se", "8h", 0.0971, 0.6974, 0]], "relaxed_in": "r²SCAN", "starting_structure": "a calculated one from the Alexandria database"}, "values": {"filled_shells": {"Y 4d": {"electrons_per_atom": 2.1, "centre_eV": null, "lower_mark_eV": null, "upper_mark_eV": -0.6}, "Ga 4s": {"electrons_per_atom": 1.2, "centre_eV": -6.32, "lower_mark_eV": -6.9, "upper_mark_eV": -5.0}, "Ga 4p": {"electrons_per_atom": 2.6, "centre_eV": -1.41, "lower_mark_eV": -3.5, "upper_mark_eV": -0.8}, "Se 4p": {"electrons_per_atom": 4.6, "centre_eV": -4.95, "lower_mark_eV": -6.0, "upper_mark_eV": -4.1}}, "states_at_the_fermi_level_per_eV_per_atom": 0.3, "mean_states_per_eV_per_atom_in_ranges_from_the_fermi_level": {"−1.5 to 0 eV": 0.39, "−0.3 to 0 eV": 0.27, "0 to 0.3 eV": 0.37, "0 to 1.5 eV": 0.55}, "shares_at_the_fermi_level_percent": {"Y 4d": 80, "Se 4p": 8, "Ga 4p": 7, "the rest": 6}, "states_at_the_fermi_level_per_eV_per_atom_of_its_element": {"Y 4d": 0.49, "Ga 4s": 0.003, "Ga 4p": 0.21, "Se 4p": 0.057}}, "ground_state": {"method": "r²SCAN", "program": "our DFT code", "energy_above_hull_meV_per_atom": 0, "magnetic_order": "none"}, "notes_on_the_results": {"notes": ["Part of Y 4d lies far down, among the s bands, which pull its lower mark down to −9.6 eV, and can pull its centre too, which comes out at −3.41 eV, so neither is given as a value.", "Within 1.5 eV of the Fermi level the density of states, per eV and atom and averaged over about 0.1 eV, is highest (0.98) at −1.40 eV. It stays above half of that from −1.73 to −1.12 eV, which reaches beyond those 1.5 eV. Within 1.5 eV of the Fermi level it is lowest (0.18) at −0.65 eV."]}, "run_times": {"this_property": ["Our DFT code, r²SCAN single point with density of states (10 atoms, 7×7×7 k-mesh, 14×14×14 k-mesh for the density of states): 38 s on 16 vCPUs (AMD EPYC)."]}}